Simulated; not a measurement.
{"material": "amorphous SiO₂/largely crystalline HfO₂ with an oxide layer of Tm, at 3.6×10¹⁴ cations/cm²", "family": "thinner and thicker dipole layers between amorphous silica and largely crystalline hafnia", "design": {"dopant": "Tm", "codopant": null, "share": 50, "cations": 4}, "added_cations_1e14_per_cm2": {"Tm": 3.63}, "method": "Learned potentials made this structure. NEP89 quenched the two films, and PET-MAD relaxed them, and then, with every mass set to 25 u, melted the middle of the stack at 5000 K, held it at 3200 K for 4.5 ps, cooled it to 1400 K in 9 ps and then to 100 K, and relaxed it. r²SCAN in our DFT code at 500 eV (PAW, Γ point, dipole correction) then relaxed it for up to 12 steps, towards 0.12 eV/Å. Atoms tagged 0 stayed where the potentials put them, and those tagged 2 moved as one body. The undoped stacks' and crystalline oxides' values were calculated beforehand in our DFT code, with the same PAW files. A threshold shift is the vacuum step of a blank, which is the same stack with a layer of HfO₂, less this stack's. The learned potential is poor for open 4f shells, so it melted Lu in place of Tm, and only the DFT relaxation tells the two apart. There Tm is trivalent, with its 4f electrons held in the core, so their levels are left out of the gap. The blank's layer has as many cations as this one. What HSE06 adds to the blank is taken from a blank with eight. No cell was tested for whether bonds still join the silica to the hafnia.", "check_against_measurements": "At this dose the method failed its check. With La, Al and Y, mean shifts from the blank were 0.165 V off, where predicting no shift gives 0.166, though the three came out in the measured order. From the stack with no layer, which wasn't the check's zero, they were 0.05 V off. The measured values were interpolated or scaled from other doses, and the other elements and quantities are unchecked at this one. No measured shift was compared for Tm.", "limits": "There is no silicon channel, gate metal or fixed charge, and the layer was put at the interface by hand. The potentials have no explicit long-range electrostatics. PET-MAD's energies favour large dipoles more than r²SCAN's do, so it probably exaggerates differences between layers. The slab's free faces can set its gap. The melt's height is fixed by an assumed volume for each oxide, which the added thickness mostly repeats.", "note": "This is one small glass. Its step scatters from glass to glass by 0.6 to 1.2 V, depending on the layer, so only the mean of many is a prediction. A state's shares are as our DFT code divides it among the atoms, and another division would give other shares.", "caution": "Some of these results are doubtful; see the notes after them.", "zero_of_the_shifts": "The blank only adds HfO₂ to HfO₂, which should shift nothing, yet its vacuum step lies 0.21 ± 0.05 V from that of the stack with no layer, for an unknown cause. So the zero of these shifts is unsure by about that much, and those from the blank were mostly more negative than the measured ones. This layer's mean shift is negative from the blank and positive from the stack with no layer, so the calculation doesn't show which way it moves a threshold.", "threshold_shift_of_all_cells_V": {"mean": -0.012, "standard_error": 0.068, "cells": 128, "mean_from_the_stack_with_no_layer": 0.201}, "r2SCAN": {"vacuum_step_hafnia_less_silica_eV": -2.914, "slab_gap_eV": 3.341, "highest_filled_state_shares": {"O": 0.96, "Si": 0.03, "Hf": 0.0, "Tm": 0.01}, "lowest_empty_state_shares": {"O": 0.4, "Si": 0.0, "Hf": 0.59, "Tm": 0.0}, "threshold_shift_V": 1.242, "largest_force_left_eV_per_angstrom": 0.104, "dopants": {"Tm": {"effective_coordination_number": 5.15, "oxygen_bond_angstrom": 2.184, "share_of_its_oxygens_on_Si": 0.41, "share_of_its_oxygens_on_Hf": 0.82}}, "Si_O_Si_bridges": 42, "oxygens_on_one_Si": 12, "O_O_bonds": 0}, "structure_from_the_learned_potentials": {"cell_angstrom": [10.5, 10.5, 28.0], "elements": "O Si O O O O O O O O O O O Si Si Si O O Si Si O O O O Si Si O Si Si O Si O Si O O O O Si O Si Si O O O Si O O O O O Si O O O O O O O Si O Si O Si O O Si Si Si Si O O O Hf O O Hf Hf O O O O O O O O O O O O Hf O O O Hf O Hf O O O O O O Hf O Hf O O Hf Hf Hf O O Hf O O O Hf Hf O O O O Hf O Hf Hf O Hf O Hf O Hf O O Hf Hf O O O Hf O O O Hf O Tm O O O Tm O Tm Tm O", "tags": "0110011100010000110011011111000110010011100000101001011000011110001100111112112222211121222111121121222111221121222211221121212211222112221112121111111111", "positions_angstrom": [[9.02, 7.674, 6.215], [7.201, 0.175, 11.976], [2.73, 8.932, 12.711], [6.569, 7.898, 8.825], [5.704, 0.952, 7.867], [5.367, 6.015, 16.762], [5.773, 10.402, 12.639], [2.721, 1.803, 9.827], [7.184, 9.766, 6.277], [5.627, 4.313, 5.649], [6.888, 3.154, 7.534], [1.25, 3.2, 11.601], [9.786, 10.264, 6.175], [10.114, 6.482, 6.553], [3.222, 9.884, 6.495], [6.782, 3.162, 5.905], [1.021, 0.452, 12.884], [0.487, 6.061, 15.161], [4.653, 4.762, 6.915], [9.652, 3.538, 6.19], [3.311, 7.168, 10.925], [0.229, 8.663, 11.862], [3.261, 10.345, 8.047], [5.591, 3.062, 9.859], [3.283, 7.396, 12.545], [2.521, 6.238, 9.874], [1.867, 9.982, 10.402], [9.16, 8.447, 12.153], [9.175, 4.836, 8.812], [6.327, 1.685, 5.415], [5.993, 0.391, 6.343], [7.2, 10.238, 10.351], [1.467, 9.694, 11.981], [0.166, 2.249, 6.048], [3.303, 5.57, 6.49], [7.149, 6.216, 14.829], [5.41, 5.811, 7.881], [2.508, 6.942, 6.907], [7.494, 1.785, 12.379], [4.692, 4.401, 10.289], [7.731, 8.885, 9.565], [2.224, 7.022, 8.5], [3.272, 8.268, 6.415], [9.987, 6.098, 8.145], [8.67, 9.215, 6.706], [1.891, 0.118, 5.874], [8.464, 8.001, 10.718], [4.352, 3.371, 7.751], [3.837, 3.8, 11.516], [10.084, 5.055, 5.743], [0.534, 0.724, 6.577], [9.693, 4.234, 10.212], [1.067, 7.062, 6.196], [3.177, 1.696, 12.531], [5.654, 5.703, 10.458], [8.748, 9.251, 8.327], [8.274, 3.358, 5.334], [9.363, 3.619, 7.773], [5.638, 2.512, 8.34], [3.432, 4.971, 9.416], [7.31, 2.759, 13.696], [7.184, 5.96, 18.598], [0.32, 4.565, 11.331], [4.597, 10.316, 5.775], [0.81, 0.624, 8.207], [6.348, 6.304, 9.08], [2.733, 2.602, 11.253], [1.887, 5.544, 14.492], [2.168, 0.381, 9.097], [7.698, 5.417, 9.076], [6.951, 1.774, 15.001], [1.197, 5.689, 10.572], [9.035, 9.776, 18.483], [7.151, 8.998, 18.938], [3.492, 5.825, 18.488], [1.932, 0.562, 22.234], [10.449, 2.101, 17.263], [1.918, 3.031, 17.205], [3.681, 6.961, 22.665], [3.681, 9.768, 22.606], [7.18, 9.77, 22.614], [7.183, 1.711, 22.664], [3.682, 4.519, 22.611], [0.327, 1.589, 15.447], [5.358, 3.458, 16.831], [0.426, 0.443, 18.285], [8.922, 4.565, 20.658], [0.384, 5.774, 18.357], [8.93, 7.287, 20.85], [8.931, 0.565, 22.236], [5.43, 9.813, 20.652], [0.16, 8.521, 19.007], [3.382, 0.466, 18.236], [9.09, 5.673, 14.285], [8.968, 7.385, 13.318], [1.932, 5.813, 22.238], [3.083, 5.992, 15.562], [5.268, 8.604, 16.902], [8.92, 9.814, 20.652], [5.812, 3.472, 13.578], [7.179, 4.521, 22.619], [5.43, 4.565, 20.657], [5.433, 0.564, 22.238], [8.914, 3.431, 16.954], [7.155, 2.304, 16.956], [3.37, 1.528, 15.259], [3.681, 1.709, 22.664], [0.182, 3.15, 21.138], [1.912, 9.625, 18.547], [1.91, 4.499, 18.609], [1.929, 4.561, 20.656], [10.198, 5.032, 12.701], [3.683, 8.399, 21.135], [1.932, 2.034, 20.846], [5.432, 7.286, 20.852], [1.929, 9.81, 20.651], [3.746, 7.24, 17.081], [8.916, 4.845, 18.411], [0.179, 9.769, 22.604], [0.182, 6.961, 22.664], [8.434, 3.778, 14.096], [5.71, 1.014, 17.562], [0.182, 8.398, 21.134], [8.557, 1.005, 17.623], [7.182, 3.154, 21.141], [5.306, 9.804, 18.488], [7.183, 6.963, 22.666], [3.682, 3.15, 21.138], [0.102, 3.349, 19.03], [1.662, 1.954, 14.072], [0.183, 1.71, 22.663], [8.93, 5.815, 22.241], [5.434, 2.037, 20.852], [3.704, 8.514, 19.004], [5.476, 4.78, 18.458], [5.432, 5.814, 22.242], [8.932, 2.038, 20.85], [0.18, 4.519, 22.609], [2.156, 6.364, 13.139], [3.799, 2.121, 17.191], [8.928, 5.974, 16.665], [1.931, 7.284, 20.848], [3.788, 3.326, 18.987], [7.181, 8.404, 21.138], [8.942, 8.645, 16.891], [4.897, 1.424, 13.686], [1.953, 3.943, 14.303], [7.116, 3.41, 18.874], [8.452, 9.848, 12.589], [0.105, 7.3, 16.91], [2.021, 8.384, 16.946], [7.188, 7.236, 16.744], [5.273, 5.448, 14.503], [4.637, 7.01, 13.301]]}, "structure_after_r2SCAN": {"cell_angstrom": [10.5, 10.5, 28.0], "elements": "O Si O O O O O O O O O O O Si Si Si O O Si Si O O O O Si Si O Si Si O Si O Si O O O O Si O Si Si O O O Si O O O O O Si O O O O O O O Si O Si O Si O O Si Si Si Si O O O Hf O O Hf Hf O O O O O O O O O O O O Hf O O O Hf O Hf O O O O O O Hf O Hf O O Hf Hf Hf O O Hf O O O Hf Hf O O O O Hf O Hf Hf O Hf O Hf O Hf O O Hf Hf O O O Hf O O O Hf O Tm O O O Tm O Tm Tm O", "tags": "0110011100010000110011011111000110010011100000101001011000011110001100111112112222211121222111121121222111221121222211221121212211222112221112121111111111", "positions_angstrom": [[9.02, 7.674, 6.215], [7.156, -0.089, 11.942], [2.634, 8.821, 12.718], [6.569, 7.898, 8.825], [5.704, 0.952, 7.867], [5.184, 5.503, 16.632], [5.739, 10.019, 12.575], [2.781, 1.758, 9.806], [7.184, 9.766, 6.277], [5.627, 4.313, 5.649], [6.888, 3.154, 7.534], [1.241, 3.105, 11.459], [9.786, 10.264, 6.175], [10.114, 6.482, 6.553], [3.222, 9.884, 6.495], [6.782, 3.162, 5.905], [0.9, 0.32, 12.718], [0.328, 5.686, 15.07], [4.653, 4.762, 6.915], [9.652, 3.538, 6.19], [3.239, 7.096, 10.926], [0.203, 8.473, 11.798], [3.261, 10.345, 8.047], [5.583, 3.052, 9.864], [3.164, 7.273, 12.538], [2.475, 6.183, 9.844], [1.857, 9.907, 10.352], [9.134, 8.243, 12.096], [9.175, 4.836, 8.812], [6.327, 1.685, 5.415], [5.993, 0.391, 6.343], [7.201, 10.133, 10.322], [1.405, 9.544, 11.881], [0.166, 2.249, 6.048], [3.303, 5.57, 6.49], [6.976, 5.897, 14.671], [5.41, 5.811, 7.881], [2.508, 6.942, 6.907], [7.336, 1.518, 12.315], [4.673, 4.381, 10.277], [7.749, 8.818, 9.53], [2.224, 7.022, 8.5], [3.272, 8.268, 6.415], [9.987, 6.098, 8.145], [8.67, 9.215, 6.706], [1.891, 0.118, 5.874], [8.459, 7.869, 10.646], [4.352, 3.371, 7.751], [3.824, 3.77, 11.523], [10.084, 5.055, 5.743], [0.534, 0.724, 6.577], [9.623, 4.174, 10.204], [1.067, 7.062, 6.196], [3.136, 1.577, 12.469], [5.633, 5.687, 10.452], [8.748, 9.251, 8.327], [8.274, 3.358, 5.334], [9.363, 3.619, 7.773], [5.638, 2.512, 8.34], [3.403, 4.924, 9.409], [7.172, 2.472, 13.624], [6.97, 5.395, 18.481], [0.302, 4.451, 11.259], [4.597, 10.316, 5.775], [0.81, 0.624, 8.207], [6.348, 6.304, 9.08], [2.747, 2.552, 11.226], [1.707, 5.256, 14.311], [2.168, 0.381, 9.097], [7.698, 5.417, 9.076], [6.844, 1.42, 14.891], [1.144, 5.614, 10.52], [8.82, 9.259, 18.332], [6.932, 8.424, 18.765], [3.271, 5.254, 18.321], [1.704, -0.032, 22.075], [10.224, 1.575, 17.085], [1.714, 2.495, 17.054], [3.453, 6.367, 22.506], [3.453, 9.174, 22.447], [6.952, 9.176, 22.455], [6.955, 1.117, 22.505], [3.454, 3.924, 22.452], [0.129, 1.24, 15.254], [5.137, 2.925, 16.733], [0.223, -0.134, 18.029], [8.694, 3.971, 20.499], [0.162, 5.214, 18.249], [8.702, 6.692, 20.691], [8.703, -0.03, 22.077], [5.202, 9.219, 20.494], [-0.06, 7.976, 18.863], [3.184, -0.087, 18.119], [8.933, 5.388, 14.151], [8.913, 7.126, 13.214], [1.704, 5.219, 22.079], [2.928, 5.598, 15.389], [5.042, 8.1, 16.744], [8.692, 9.22, 20.493], [5.669, 3.143, 13.542], [6.951, 3.926, 22.46], [5.202, 3.97, 20.498], [5.205, -0.031, 22.079], [8.689, 2.918, 16.811], [6.941, 1.786, 16.864], [3.211, 1.09, 15.142], [3.453, 1.115, 22.505], [-0.046, 2.555, 20.979], [1.704, 9.092, 18.398], [1.69, 3.941, 18.456], [1.701, 3.966, 20.497], [10.193, 4.807, 12.676], [3.455, 7.804, 20.976], [1.704, 1.44, 20.688], [5.204, 6.692, 20.694], [1.701, 9.215, 20.492], [3.546, 6.723, 16.947], [8.709, 4.31, 18.261], [-0.049, 9.174, 22.445], [-0.046, 6.367, 22.505], [8.318, 3.489, 13.954], [5.494, 0.453, 17.378], [-0.046, 7.804, 20.975], [8.347, 0.492, 17.508], [6.954, 2.56, 20.982], [5.082, 9.262, 18.331], [6.955, 6.368, 22.508], [3.454, 2.556, 20.979], [-0.109, 2.767, 18.877], [1.562, 1.675, 13.983], [-0.045, 1.115, 22.504], [8.702, 5.221, 22.082], [5.206, 1.442, 20.693], [3.496, 7.946, 18.86], [5.255, 4.249, 18.314], [5.205, 5.22, 22.083], [8.704, 1.444, 20.691], [-0.048, 3.925, 22.45], [2.006, 6.225, 13.069], [3.603, 1.581, 17.078], [8.721, 5.487, 16.55], [1.704, 6.689, 20.69], [3.552, 2.758, 18.859], [6.953, 7.809, 20.979], [8.742, 8.166, 16.739], [4.816, 1.02, 13.602], [1.828, 3.659, 14.129], [6.887, 2.842, 18.753], [8.42, 9.625, 12.584], [-0.105, 6.813, 16.839], [1.824, 7.861, 16.821], [6.98, 6.771, 16.644], [5.084, 5.134, 14.329], [4.488, 6.853, 13.316]]}, "notes_on_the_results": {"known_limit": "Where our DFT code holds a lanthanide's 4f shell in the core, it uses pslibrary's PAW files with an added f projector. That projector was set by agreement with VASP, so a repeat in VASP isn't wholly independent. "}, "run_times": ["melt and quench of 2 cells with the learned potential PET-MAD, 64 runs (154 atoms): 1,906 to 5,126 s each on 4 vCPUs (AMD EPYC, Intel Xeon).", "r²SCAN relaxation in our DFT code, 128 runs (154 atoms): 114 to 823 s each on 16 vCPUs (AMD EPYC, Intel Xeon).", "HSE06 single point in our DFT code, 4 runs (154 atoms): 477 to 564 s each on 16 vCPUs (AMD EPYC)."]}